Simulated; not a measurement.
{"formula": "CaMoO4", "space_group": "I4_1/a", "property": "quasiparticle band gap", "method": {"name": "G₀W₀ from r²SCAN, without phonons or spin–orbit coupling, but for the values that name the coupling", "program": "dft", "known_error": "In our tests on 47 oxides of early transition metals, G₀W₀ from r²SCAN was nearly always too wide: by 0.3 eV on average against ten band gaps, and by 1.2 against 37 edges of absorption. With Ti, V or Cr that is probably partly because our basis is incomplete."}, "notes": ["For the gap with spin–orbit coupling, each band edge is moved as the coupling moves it in r²SCAN.", "Excitons absorb light below this gap: by some tens of meV in a covalent semiconductor, by up to several tenths of an eV in an oxide, and by 1 to 4 eV where molecular ions or separate groups, such as NO₂⁻ or VO₄³⁻, hold them.", "The DFT code gives the quasiparticle levels, and our own scripts extrapolate them in plane waves and k-points and interpolate them onto a denser mesh of k-points."], "caution": "Some of these results are doubtful; see the notes after them.", "values": {"band_gap_eV": 5.71, "gap_type": "direct, or nearly so", "valence_top_at": "Γ", "conduction_bottom_at": "Γ", "least_direct_gap_eV": 5.71, "numerical_error_eV": 0.06, "quasiparticle_weight_at_valence_top": 0.76, "quasiparticle_weight_at_conduction_bottom": 0.79, "gap_between_the_same_states_in_r²SCAN_eV": 3.8, "gap_between_the_same_states_with_bare_exchange_eV": 14.2, "band_gap_with_spin_orbit_eV": 5.7, "least_direct_gap_with_spin_orbit_eV": 5.7}, "measured": ["Measured: band gap 3.87 eV (powder, optical band gap).", "Measured: band gap 4.76 eV (single crystal, optical absorption edge).", "Measured: band gap 3.79 eV (tetragonal scheelite, powder, UV-vis diffuse reflectance).", "Measured: band gap 4.5 eV (tetragonal scheelite, single crystal, optical absorption)."], "structure": {"origin_choice": 2, "cell": {"a": 5.226, "c": 11.383}, "sites": [["Ca", "4a", 0, 0.25, 0.125], ["Mo", "4b", 0, 0.25, 0.625], ["O", "16f", 0.1506, 0.0075, 0.7097]], "relaxed_in": "r²SCAN", "starting_structure": "a measured one from the Crystallography Open Database"}, "ground_state": {"method": "r²SCAN", "program": "dft", "energy_above_hull_meV_per_atom": 0, "band_gap_eV": 3.8, "magnetic_order": "none"}, "notes_on_the_results": {"notes": ["Other k-points, in another valley or along a flat band, lie so near an edge in energy that whether the gap is direct is too close to tell.", "On 32 k-points, with the screening and the empty bands cut off at 100 eV, G₀W₀'s gap is an unconverged 5.59 eV. Extrapolating the mesh, from 16 and 32 points, changes that by −0.01 eV. Extrapolating the basis, by runs with harder PAW files and cutoffs of up to 260 eV on a coarser mesh, and by a remainder that is fitted to higher cutoffs in small cells, changes it by +0.13 eV. The numerical error is about ±0.06 eV, mostly from the basis.", "Spin–orbit coupling changes r²SCAN's gap by under 0.02 eV.", "The remaining notes are on the crystal's structure and ground state.", "Learned potentials relaxed some other structures of this formula and put them higher, and DFT didn't calculate them, so one may still be lower."]}, "run_times": {"this_property": ["G₀W₀@r²SCAN quasiparticle energies with their ground state, 5 runs (12 atoms): from 36 s (2×2×2 k-mesh, 401 bands, 100 eV screening cutoff) to 3.5 min (2×2×2 k-mesh, 796 bands, 165 eV screening cutoff) on 4 vCPUs (Intel Xeon), summing to 10 min.", "G₀W₀@r²SCAN quasiparticle energies with their ground state (12 atoms, 2×2×2 k-mesh, 1,528 bands, 260 eV screening cutoff): 4.6 min on 16 vCPUs (Intel Xeon).", "r²SCAN single point with band energies (12 atoms, 75 k-points, bands at 4 k-points): 4 s on 4 vCPUs (Intel Xeon).", "r²SCAN+SOC single point with band energies (12 atoms, 75 k-points, with a search for the band edges): 70 s on 16 vCPUs (Intel Xeon).", "Together these used 2.2 vCPU-hours."]}}